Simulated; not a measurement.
{"compound": "Ga2(C5H8N3)2(Me)4", "formula": "C14H28Ga2N6", "g_per_mol": 419.9, "ligands_with_charges_guessed_from_their_bond_lengths": {"C5H8N3": "C1CN2CC[N-]C2=N1, bound by 2 N to 2 metal atoms in the start", "Me": "[CH3-], bound by 1 C in the start"}, "crystal": "This packing is hypothetical. The start is the measured structure of Al2(C5H8N3)2(Me)4 (at 173 K, Khalaf et al., 2008, doi:10.1039/b806510a; COD 7004392), with its Al replaced by Ga. A real crystal of the compound, if there is one, may pack or join in another way, which would probably make it less volatile. Some of its sites were disordered, and only one of each was kept. As it's used here, it's in P-1 and is made of molecules, with 2 C14H28Ga2N6 in a primitive cell.", "method": "Plane-wave PAW DFT in VASP 6.6.1, at 520 eV, without spin–orbit coupling. rev-vdW-DF2 relaxed the crystal, with its cell and in its starting symmetry unless a mode at Γ proved clearly unstable, and the free molecule. r²SCAN-D4, r²SCAN+rVV10 and, in all but the dearest crystals, PBE0-D4 are single points on those structures. The compound is taken to stay this crystal and to evaporate whole: melting, other crystal forms, the loss of a ligand and decomposition weren't calculated, so a value doesn't show that it can be sublimed. Each molecule is in a cube that keeps it over 9 Å from its images, with a dipole correction. The crystal's k-mesh is 2×2×2 for its energies, in a primitive cell of 8.4×10.1×12.3 Å. PBE0's exact exchange is cut off at 7 Å in both phases. No other size of molecule was tried in the vapour. Its vibrations weren't calculated, so it has no vapour pressure, and the crystal's stability is untested.", "known_errors": ["In a check against measurements, rev-vdW-DF2 met our marks for enthalpies and temperatures, but missed our mark for changes between like compounds. They're mostly halides, carbonyls, cyclopentadienyls and β-diketonates, with no amide or alkoxide. Some vibrations, single points and gases' shapes were redone after its first scores.", "On 69 measured crystals the enthalpy's mean error was 13% in rev-vdW-DF2, 13% in r²SCAN-D4, 19% in r²SCAN+rVV10 and 11% in PBE0-D4, with biases of +8%, +3%, +17% and +3%. Part of that is the measurements', as two of one compound differ by 13% on average, in the 39 that have several. In rev-vdW-DF2 the change between 92 like pairs was off by 14 kJ/mol (81% of its mean size), with the right sign in 40 of the 53 changes of 10 kJ/mol or more.", "On 29, the kelvins at which a measured pressure is reached were off by 8%, 12%, 8% and 12%, in that order of methods, and the pressures by a mean 1.0, 1.6, 1.0 and 1.7 powers of ten. For the 16 metal-organics, hypothetical packings included, log10 of the calculated pressure over the measured one averaged +1.2, +1.9, +0.1 and +2.4, and 9 M(acac)3's entropies of sublimation were 12 to 20% too high, which r²SCAN+rVV10's high enthalpies offset.", "Hypothetical packings were off by 24% in 25 enthalpies and 15% in 6 temperatures, in rev-vdW-DF2. The worst temperature, ZrBr4's, was off by -44%.", "A second DFT program, our DFT code, repeated 44 early crystals' static energies on the same structures. It differed by a mean 1.5% in r²SCAN+rVV10, but was always lower in rev-vdW-DF2: by 4 to 7% for compounds with carbon, and by up to 18% for halides.", "In small crystals, 680 eV (six tested) or finer grids (five) moved the static energies by 0.6% at most. Another 3 Å on the least vacuum and the mesh's least repeat (eleven) moved them by up to 0.3%, or 2% in SbI3. A larger cell for the vibrations moved six crystals' entropies by up to 1.6%, and their lowest optical modes by up to 7%, but in 39 whose first cell had forces of over 0.04 eV/Å it moved the entropy by up to 6%, and in 17 of those a low mode by 10 to 58%. ", "For a random 30 early molecules of over 35 atoms, a longer search of the gas's shapes, from another seed, gained at most 0.6 kJ/mol (0.3% of the static energy). "], "spin": {"net_unpaired_electrons": "0", "about": "No other spin of the crystal's own molecule was calculated. The monomer's spin was chosen separately."}, "sublimation": [{"change": "Ga2(C5H8N3)2(Me)4, crystal → Ga2(C5H8N3)2(Me)4, gas", "static_energy_kJ_per_mol": {"rev-vdW-DF2": 144.3, "r²SCAN-D4": 138.2, "r²SCAN+rVV10": 151.8, "PBE0-D4": 136.9, "range": "14.9 kJ/mol, 10% of their mean size"}, "enthalpy_at_298_K_kJ_per_mol_guessed_as_2RT_less": {"rev-vdW-DF2": 139.4, "r²SCAN-D4": 133.2, "r²SCAN+rVV10": 146.9, "PBE0-D4": 132.0, "range": "14.9 kJ/mol, 11% of their mean size"}}, {"change": "1/2 Ga2(C5H8N3)2(Me)4, crystal → GaC7H14N3 (the monomer), gas", "static_energy_kJ_per_mol": {"rev-vdW-DF2": 192.2, "r²SCAN-D4": 197.4, "r²SCAN+rVV10": 204.9, "PBE0-D4": 199.6, "range": "12.7 kJ/mol, 6% of their mean size"}, "enthalpy_at_298_K_kJ_per_mol_guessed_as_2RT_less": {"rev-vdW-DF2": 187.3, "r²SCAN-D4": 192.5, "r²SCAN+rVV10": 199.9, "PBE0-D4": 194.7, "range": "12.6 kJ/mol, 7% of their mean size"}}], "parts_of_the_first_static_energy_kJ_per_mol": {"parting_the_rigid_molecules_in_rev-vdW-DF2": 156.1, "their_relaxing_in_the_gas_in_rev-vdW-DF2": -11.8, "the_D4_term_of_r²SCAN-D4": 90.6, "the_D4_term_of_PBE0-D4": 149.3}, "in_rev-vdW-DF2": {"mean_bonds_Å": {"relaxed_crystal": {"Ga–N": 1.991, "Ga–C": 1.99}, "gas": {"Ga–N": 2.0, "Ga–C": 1.983}}, "crystal": {"density_g_per_cm3": 1.602, "short_contacts_between_molecules_Å": {"C···H": 2.51, "N···H": 2.58, "H···H": 2.16, "Ga···C": 4.14}, "space_group": "P-1", "hall_symbol": "-P 1", "cell_Å_and_degrees": [8.392, 10.055, 12.281, 99.98, 104.407, 114.122], "fractional_sites": "Ga 0.2646 0.4150 0.7460; Ga 0.2038 0.0405 0.8509; N 0.6892 0.2822 0.7737; N 0.7578 0.0037 0.5694; N 0.4769 0.3701 0.7593; N 0.0356 0.2228 0.6386; N 0.4346 0.1388 0.8150; N 0.9901 0.0025 0.7112; C 0.5179 0.2609 0.7822; C 0.9421 0.0841 0.6476; C 0.7971 0.4450 0.7895; C 0.7464 0.0738 0.4751; C 0.7510 0.1986 0.8452; C 0.6992 0.8410 0.5517; C 0.6384 0.4809 0.7373; C 0.9037 0.2388 0.5422; C 0.5611 0.0694 0.8321; C 0.8211 0.8506 0.6723; C 0.2477 0.4829 0.9024; C 0.2976 0.5557 0.6473; C 0.2247 0.1687 0.0016; C 0.1682 0.8294 0.8388; H 0.8977 0.4677 0.7435; H 0.8742 0.5106 0.8849; H 0.6080 0.0665 0.4392; H 0.7766 0.0183 0.4024; H 0.8308 0.2722 0.9387; H 0.8373 0.1563 0.8122; H 0.7341 0.7931 0.4781; H 0.5486 0.7739 0.5335; H 0.6725 0.5995 0.7802; H 0.6063 0.4630 0.6411; H 0.9743 0.2929 0.4853; H 0.8482 0.3115 0.5793; H 0.5669 0.0300 0.9103; H 0.5116 0.9690 0.7544; H 0.7482 0.8450 0.7365; H 0.8590 0.7578 0.6663; H 0.1414 0.3905 0.9209; H 0.2114 0.5767 0.9038; H 0.3823 0.5278 0.9745; H 0.4171 0.6699 0.6989; H 0.1730 0.5716 0.6189; H 0.3215 0.5125 0.5671; H 0.2828 0.1318 0.0744; H 0.0869 0.1533 0.0016; H 0.3177 0.2911 0.0200; H 0.1462 0.7659 0.7489; H 0.0463 0.7638 0.8616; H 0.2900 0.8301 0.8997"}, "gas": {"Ga2(C5H8N3)2(Me)4": {"search": "The learned potential OrbMol-v2 relaxed 16 shaken starts, with any groups turned, and no other isomer tried. DFT relaxed the shape that it has in the crystal's start, and the potential's lowest. They ended within 0.3 kJ/mol.", "ligand_atoms_at_bonding_distance": "Ga has 2 C and 2 N (×2)", "dipole_D": 4.13, "structure_Å": "Ga 0.301 -1.256 1.681; Ga 0.578 1.846 -0.768; N -3.199 0.694 0.594; N 1.885 -1.918 -2.090; N -1.290 -0.040 1.603; N 0.558 -1.711 -0.248; N -1.271 1.132 -0.539; N 1.583 0.215 -1.347; C -1.807 0.567 0.539; C 1.314 -1.070 -1.136; C -3.549 0.614 2.008; C 1.051 -3.114 -2.112; C -3.546 1.786 -0.307; C 2.202 -1.084 -3.243; C -2.429 -0.316 2.513; C 0.570 -3.138 -0.648; C -2.407 1.647 -1.336; C 2.474 0.255 -2.529; C 1.963 -0.421 2.350; C -0.387 -2.921 2.524; C 1.151 2.634 0.952; C 0.513 2.990 -2.395; H -4.557 0.204 2.169; H -3.486 1.617 2.481; H 1.613 -4.014 -2.398; H 0.199 -2.981 -2.813; H -3.495 2.763 0.221; H -4.546 1.665 -0.746; H 1.328 -1.007 -3.926; H 3.068 -1.459 -3.807; H -2.155 -0.115 3.559; H -2.736 -1.374 2.437; H -0.427 -3.587 -0.537; H 1.274 -3.713 -0.017; H -2.154 2.597 -1.824; H -2.686 0.919 -2.121; H 3.531 0.312 -2.210; H 2.255 1.126 -3.160; H 2.469 0.168 1.573; H 2.648 -1.217 2.683; H 1.772 0.241 3.208; H -0.666 -2.745 3.575; H 0.395 -3.697 2.524; H -1.268 -3.330 2.006; H 0.803 3.679 0.988; H 2.246 2.640 1.056; H 0.728 2.098 1.812; H 0.126 2.459 -3.279; H 1.513 3.380 -2.642; H -0.132 3.866 -2.218"}, "GaC7H14N3 (the monomer)": {"search": "The learned potential OrbMol-v2 relaxed 32 shaken starts, with its groups turned and its ligands swung about the metal. DFT relaxed the shape that it has in the crystal's start, and the potential's lowest. The second ended lower, by 3.5 kJ/mol. A longer search with the potential, from another seed, then proposed a form. DFT relaxed that, which gained under 0.3 kJ/mol, if anything.", "net_unpaired_electrons": 0, "ligand_atoms_at_bonding_distance": "Ga has 2 C and 2 N", "dipole_D": 2.78, "structure_Å": "Ga -1.163 0.607 -0.358; N 0.640 -0.143 -1.148; N 0.442 0.745 0.999; N 2.015 -0.905 0.560; C 1.069 -0.005 0.100; C -1.603 2.355 -1.122; C -2.274 -0.930 0.175; C 1.333 -1.339 -1.662; C 1.938 -2.025 -0.394; C 0.968 0.300 2.303; C 1.717 -1.037 1.997; H -2.114 2.241 -2.089; H -0.679 2.928 -1.273; H -2.265 2.919 -0.448; H -1.643 -1.741 0.568; H -2.844 -1.318 -0.683; H -2.995 -0.641 0.955; H 0.644 -2.008 -2.197; H 2.132 -1.047 -2.367; H 1.255 -2.805 0.002; H 2.920 -2.482 -0.582; H 0.161 0.156 3.037; H 1.664 1.054 2.714; H 2.626 -1.165 2.601; H 1.056 -1.913 2.161"}}}, "run_times": ["r²SCAN single point on a molecule, to choose its spin, in VASP, 2 runs (25 to 50 atoms): 45 to 87 s each on 16 vCPUs (AMD EPYC).", "rev-vdW-DF2 relaxation of a crystal and its cell in VASP (100 atoms): 1,284 s on 16 vCPUs (AMD EPYC).", "single points on a crystal, up to r²SCAN+rVV10, in VASP (100 atoms): 651 s on 16 vCPUs (AMD EPYC).", "single points on a crystal, up to PBE0, in VASP (100 atoms): 4,088 s on 16 vCPUs (AMD EPYC).", "rev-vdW-DF2 single point on a molecule in its crystal's shape, in VASP (50 atoms): 181 s on 16 vCPUs (AMD EPYC).", "a search of a molecule's shapes, with the learned potential OrbMol-v2, 4 runs (25 to 50 atoms): 31 to 100 s each on 8 vCPUs (AMD EPYC, Intel Xeon).", "rev-vdW-DF2 relaxation of a molecule in VASP, 5 runs (25 to 50 atoms): 307 to 1,271 s each on 16 vCPUs (AMD EPYC).", "single points on a molecule, up to r²SCAN+rVV10, in VASP, 2 runs (25 to 50 atoms): 205 to 668 s each on 16 vCPUs (AMD EPYC).", "single points on a molecule, up to PBE0, in VASP, 2 runs (25 to 50 atoms): 111 to 467 s each on 16 vCPUs (AMD EPYC)."]}